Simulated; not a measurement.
{"formula": "Sc4Ni3Pt", "space_group": "R-3m", "property": "plasma frequency and Fermi velocity", "method": {"name": "r²SCAN", "program": "The DFT code and BoltzTraP2 26.3.1", "known_error": "In our tests on 28 metals, its plasma frequencies missed the measured ones by 13% in the median and were mostly too high, most of all in the magnets Fe and FeSn, at 1.7 and 2.6 times the measured."}, "notes": ["BoltzTraP2 interpolated the bands from 1248 irreducible k-points. The sums over the Fermi surface are at 300 K, without spin–orbit coupling. The plasma frequency is Drude's, unscreened. All electrons are taken to have one mean free path λ, which isn't calculated. Correlations that make electrons heavier are left out."], "values": {"plasma_frequency_eV": 5.73, "rms_fermi_velocity_1e5_m_per_s": 5.54, "resistivity_times_mean_free_path_1e-16_ohm_m2": 8.65, "lowest_plasma_frequency_eV": 5.68, "highest_plasma_frequency_eV": 5.83, "resistivity_times_mean_free_path_along_best_axis_1e-16_ohm_m2": 8.48, "resistivity_times_mean_free_path_along_worst_axis_1e-16_ohm_m2": 8.74}, "structure": {"cell": {"a": 4.503, "c": 22.066}, "sites": [["Sc", "6c", 0, 0, 0.1223], ["Sc", "6c", 0, 0, 0.3726], ["Ni", "3a", 0, 0, 0], ["Ni", "6c", 0, 0, 0.25], ["Pt", "3b", 0, 0, 0.5]], "relaxed_in": "r²SCAN", "starting_structure": "a calculated one from the Alexandria database"}, "ground_state": {"method": "r²SCAN", "program": "dft", "energy_above_hull_meV_per_atom": 5, "magnetic_order": "none"}, "notes_on_the_results": {"notes": ["The plasma frequency is 5.68 eV in the ab plane and 5.83 along c, with a root mean square of 5.73. On their own k-mesh, these sums have 0.66 states per eV and atom at the Fermi level.", "The resistivity times λ is 8.74 × 10⁻¹⁶ Ω m² in the ab plane and 8.48 along c, with a harmonic mean of 8.65."]}, "run_times": {"this_property": ["r²SCAN single point with band energies, 2 runs (8 atoms, 392 k-points): 13 s (bands at 58 k-points) and 28 s (bands at 169 k-points) on 4 vCPUs (AMD EPYC).", "r²SCAN single point with band energies, 5 runs (8 atoms, 392 k-points): from 11 s (bands at 320 k-points) to 19 s (bands at 1,248 k-points) on 16 vCPUs (AMD EPYC), summing to 69 s.", "BoltzTraP2, band interpolation and Boltzmann transport, 4 runs (8 atoms, 5 bands): from 6 s (58 irreducible k-points) to 12 s (1,248 irreducible k-points) on 4 vCPUs (Intel Xeon), summing to 32 s.", "Together these used 23 vCPU-minutes."]}}